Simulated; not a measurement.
{"material": "amorphous Ge₁₉Ga₁₁Te₅₈Se₁₂", "nominal_atomic_percent": {"Ga": 11.0, "Ge": 19.0, "Se": 12.0, "Te": 58.0}, "how_its_cells_were_made": "A learned potential (a NEP) cooled 6 melts of about 100 atoms (starting temperature 1200 K) at 0.7 K/ps, under 0.3 GPa, and another, PET-MAD, annealed them. VASP, in r²SCAN+rVV10 without spin, then relaxed each glass's atoms and volume at 0 K. The melts were cooled under a load, which was chosen to bring six trial glasses near their measured densities. So fast a quench leaves more disorder than a real glass has, and the composition may really crystallise or unmix.", "cell": "Number 3 of 6. One cell's values scatter about the glass's.", "atoms_in_the_cell": {"Ga": 10, "Ge": 19, "Se": 12, "Te": 57}, "structure": {"method": "A learned potential's quench, last relaxed in r²SCAN+rVV10 by our DFT code.", "cubic_cell_side_angstrom": 14.742, "positions_angstrom": {"Ga": [[3.63, 2.3, 3.59], [2.53, 10.36, 1.53], [14.5, 0.48, 9.71], [14.46, 0.8, 2.79], [0.21, 11.51, 10.58], [0.44, 2.97, 12.47], [13.18, 12.68, 7.39], [6.25, 11.18, 9.61], [3.01, 13.91, 1.88], [11.24, 1.3, 7.67]], "Ge": [[3.69, 4.21, 11.92], [7.75, 9.75, 2.36], [8.97, 8.34, 9.32], [6.91, 0.55, 9.58], [5.27, 10.89, 13.53], [11.83, 2.45, 4.41], [11.38, 2.46, 11.34], [3.69, 6.37, 4.42], [9.15, 4.17, 9.3], [12.52, 8.01, 14.45], [14.59, 13.1, 14.18], [11.23, 0.04, 4.27], [0.49, 4.26, 4.66], [8.94, 3.77, 2.02], [10.25, 8.66, 5.29], [2.13, 8.96, 9.08], [9.66, 9.61, 12.63], [1.11, 7.83, 6.05], [12.41, 9.34, 8.09]], "Se": [[10.82, 8.34, 10.78], [0.28, 14.16, 7.65], [1.71, 11.23, 8.71], [3.4, 12.14, 0.19], [2.73, 10.29, 3.96], [13.45, 10.63, 6.13], [11.08, 13.85, 6.53], [11.49, 4.33, 9.84], [13.0, 13.66, 3.21], [13.31, 2.91, 2.6], [12.79, 2.78, 6.56], [0.99, 0.25, 0.78]], "Te": [[7.15, 12.85, 13.97], [11.76, 6.74, 6.34], [2.37, 13.1, 4.32], [12.32, 10.44, 13.51], [5.18, 10.85, 7.25], [5.33, 3.15, 10.1], [4.24, 12.15, 11.04], [6.33, 3.48, 14.21], [9.19, 1.3, 1.16], [2.32, 5.41, 6.51], [11.47, 10.58, 3.97], [6.31, 8.55, 0.48], [13.76, 6.79, 4.39], [12.17, 14.31, 13.84], [10.13, 7.49, 0.68], [7.29, 13.19, 6.47], [0.06, 7.89, 1.19], [8.21, 7.72, 3.99], [2.47, 4.58, 2.7], [8.72, 2.14, 7.65], [5.08, 9.33, 4.29], [0.27, 9.59, 12.38], [10.37, 4.76, 0.07], [9.97, 10.68, 1.43], [5.16, 14.59, 11.84], [0.93, 13.82, 11.69], [2.82, 8.3, 11.56], [8.38, 6.24, 7.89], [5.09, 2.61, 5.77], [2.73, 2.37, 13.52], [12.83, 2.24, 13.63], [4.19, 8.22, 7.68], [12.44, 11.65, 9.73], [8.29, 12.86, 9.23], [8.73, 14.66, 3.5], [14.68, 10.56, 1.89], [6.42, 4.56, 2.17], [2.1, 5.74, 10.5], [1.51, 1.12, 4.72], [9.21, 12.47, 12.16], [9.45, 10.07, 7.37], [0.32, 5.17, 13.92], [8.94, 1.71, 11.96], [14.67, 7.6, 8.55], [7.91, 4.28, 11.66], [6.4, 11.65, 3.47], [4.9, 0.88, 1.82], [5.2, 5.8, 13.26], [12.89, 6.24, 12.58], [11.86, 0.26, 10.03], [5.01, 14.38, 7.75], [0.19, 3.09, 9.88], [3.38, 8.07, 0.68], [9.84, 4.1, 4.41], [6.03, 5.1, 5.1], [3.39, 1.09, 9.87], [6.98, 9.02, 10.88]]}}, "density": {"method": "The volume that VASP's r²SCAN+rVV10 gave after the learned potential's quench.", "known_error": "It was about 4% under the measured density in 32 chalcogenide glasses and films.", "g_per_cm3": 5.34}, "thermal_conductivity": {"method": "Calculated by the harmonic theory of Allen and Feldman, in r²SCAN+rVV10 without spin, by our plane-wave PAW DFT code. That relaxed the cell's atoms again at its volume, to 0.003 eV/Å, and found its force constants by perturbation theory, at 420 eV and Γ. They were interpolated to 4×4×4 wavevectors. The long-ranged forces of the Born charges are left out in this cell, where the filled and empty levels at that k-point, which may be a defect's, lie within 0.5 eV, and the levels there are smeared by 0.05 eV. A mode's diffusivity sums its couplings to the others by the heat flux, and we gave that sum's delta function a Gaussian's standard deviation of 0.32 meV, which is four spacings of the lower half of the modes. The modes have Bose–Einstein statistics, and the structure is frozen at every temperature. Anharmonicity, the long free paths of sound waves, any electrons' heat and a film's interfaces are left out.", "known_error": "It usually reads low, and it failed its check on changes. For about 35 chalcogenide glasses and films at room temperature, it gave a median of about 0.75 of the measured value, and 0.6 to 1.15 for eight in ten. Most bulk selenides read about 0.7, as did Ge₂Sb₂Te₅, the best-measured film, while one laboratory's films and two Te-rich glasses mostly read high. It followed the changes among bulk Ge–Ga–Se glasses, but among like tellurides it did worse than assuming none. Other temperatures are unchecked, and many such glasses soften or crystallise below 600 K.", "at_300_k_w_per_m_k": 0.138, "along_x_y_and_z_at_300_k_w_per_m_k": [0.139, 0.147, 0.128], "by_temperature_w_per_m_k": {"100 K": 0.129, "150 K": 0.135, "200 K": 0.137, "250 K": 0.138, "300 K": 0.138, "400 K": 0.139, "500 K": 0.139, "600 K": 0.139}}, "run_times": ["r²SCAN+rVV10 relaxation, perturbation theory and Allen–Feldman sums in our DFT code (98 atoms): 4,419 s on 16 vCPUs (AMD EPYC)."]}